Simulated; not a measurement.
{"formula": "FeCuAl2", "space_group": "P4/mmm", "property": "altermagnetism and spin splitting", "method": {"name": "r²SCAN", "program": "dft", "known_error": "Its classing of a given order agreed with a second analysis for all 137 antiferromagnets in our tests, so it is as sure as the calculated order and structure."}, "notes": ["The remaining notes are on the crystal's structure and ground state.", "r²SCAN can give a metal moments that are too large, or that the real one lacks, and can choose the wrong order."], "structure": {"cell": {"a": 4.081, "c": 3.012}, "sites": [["Fe", "1a", 0, 0, 0], ["Cu", "1c", 0.5, 0.5, 0], ["Al", "2e", 0, 0.5, 0.5]], "relaxed_in": "r²SCAN", "starting_structure": "a calculated one from the Alexandria database"}, "values": {"is_altermagnet": false, "largest_spin_moment_within_a_sphere_μB": 1.95}, "ground_state": {"method": "r²SCAN", "program": "dft", "energy_above_hull_meV_per_atom": 0, "magnetic_order": "antiferromagnetic"}, "notes_on_the_results": {"notes": ["In the calculated order, spins are opposed in all of the Fe–Fe pairs at 3.01 Å and in all at 4.08 Å. The real crystal's pattern can be another.", "It isn't an altermagnet, since a translation takes one spin's atoms to the other's, which makes the two spins' bands the same at every k-point. None of the orders that were searched is one."]}}